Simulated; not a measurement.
{"formula": "K3P", "space_group": "P6_3/mmc", "property": "orbital make-up of the electronic states", "method": {"name": "r²SCAN+rVV10, with Löwdin's projections of the states", "program": "our DFT code", "known_error": "In our tests on 61 crystals, our DFT code and VASP agreed within 0.05 eV on a centre and 1 point on a share nine times in ten, but another choice of orbitals often changes a share by 10 to 60% of itself, and typically moves a centre by 0.1 eV, or by 0.3 for an early metal's d and 0.7 for a metal's p."}, "notes": ["Our DFT code projects the states on free atoms' orbitals, made orthogonal by Löwdin's method, and our own script averages over energy, so counts and shares are approximate.", "A shell's centre is the mean energy of the middle 80% of its filled states, over all its element's atoms, and its marks are the means around their 10% and 90% points. Its count includes its share of the bonds, so a formally empty shell has one too.", "Energies are from the valence-band top, and states are counted down to −17 eV. A shell may have gaps between its marks, so its centre is a mean and needn't be a level. Weight in a distant band can pull a mark far out, and the centre too.", "The shares of the highest filled and the lowest empty state are means over any states that are degenerate with them. Those within 0.3 eV can differ, since a flatter band nearby can outweigh that state."], "caution": "Some of these results are doubtful; see the notes after them.", "structure": {"cell": {"a": 5.636, "c": 9.96}, "sites": [["K", "2b", 0, 0, 0.25], ["K", "4f", "1/3", "2/3", 0.5814], ["P", "2c", "1/3", "2/3", 0.25]], "relaxed_in": "r²SCAN+rVV10", "starting_structure": "a calculated one from the Materials Project"}, "values": {"filled_shells": {"K 3p": {"electrons_per_atom": 6.0, "centre_eV": -14.75, "lower_mark_eV": -15.1, "upper_mark_eV": -14.4}, "P 3p": {"electrons_per_atom": 4.8, "centre_eV": -0.35, "lower_mark_eV": -0.9, "upper_mark_eV": -0.1}}, "shares_within_0.3_eV_of_the_valence_band_top_percent": {"P 3p": 90, "the rest": 10}, "shares_within_0.3_eV_of_the_conduction_band_bottom_percent": {"P 3p": 13, "the rest": 87}, "shares_of_the_highest_filled_state_percent": {"P 3p": 94, "the rest": 6}, "shares_of_the_lowest_empty_state_percent": {"the rest": 100}}, "ground_state": {"method": "r²SCAN+rVV10", "program": "our DFT code", "energy_above_hull_meV_per_atom": 0, "magnetic_order": "none"}, "notes_on_the_results": {"notes": ["The highest energy at which K 3p holds most of the states is −14.38 eV, and the next band begins 6.35 eV above that.", "The rest of the states lies in shells that aren't named, such as most elements' outer s, or in no orbital, as between the atoms. At the conduction-band bottom it is so large that the named shells are a poor description. Most metals' empty p shells aren't projected on, so their neighbours' counts and shares take in part of that weight.", "The remaining notes are on the crystal's structure and ground state.", "At its size, the gap in r²SCAN+rVV10 is typically 20 to 40% too narrow, by our tests, and can be under half the real one."]}, "run_times": {"this_property": ["Our DFT code, r²SCAN+rVV10 single point with density of states (8 atoms, 108 k-points, 864-point k-mesh for the density of states): 8 s on 16 vCPUs (AMD EPYC)."]}}